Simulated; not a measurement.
{"formula": "CaAg4In", "space_group": "F-43m", "property": "optical response and colour of a metal", "method": {"name": "r²SCAN", "program": "dft", "known_error": "In our tests on 21 metals, its reflectance near 633 nm missed the measured one by 4 percentage points in the median, but by 19 to 28 in copper, TiN and AuAl₂, and in an earlier test by 38 in VN."}, "notes": ["The spectrum is that of independent particles, without local fields or spin–orbit coupling. The free electrons' damping isn't calculated, but taken as 0.1 eV. The transitions between bands are smeared by 0.1 eV, and their lifetimes, which would smooth peaks and dips, are left out.", "A reflectance is a flat surface's at normal incidence, and the colour is that of its mirror reflection in daylight. They and ε are means over polarisations. The film is free-standing and has that mean ε, and the sunlight is AM1.5G. The sphere is far smaller than the wavelength, and a value for a range is a mean over photon energy. The dip is the lowest clear local minimum from 390 to 750 nm, and its place is only rough.", "r²SCAN puts the filled d bands of Ag too high, so any transitions from them begin too low, in a true metal by some tenths of an eV.", "The lowest plasmon is taken as the first energy at which ε₁ rises through zero with an ε₂ under 2, or under 5 if that zero is sharp. The strongest peak of energy loss can lie far higher. Over 8 eV ε₁ often grazes zero, so the plasmon can be many eV wide, and another zero could have counted. Its energy hasn't been tested against measurement."], "structure": {"cell": {"a": 7.884}, "sites": [["Ca", "4a", 0, 0, 0], ["Ag", "16e", 0.6248, 0.6248, 0.6248], ["In", "4c", 0.25, 0.25, 0.25]], "relaxed_in": "r²SCAN", "starting_structure": "a calculated one from the Alexandria database"}, "values": {"unscreened_plasma_energy_of_free_electrons_eV": 5.29, "lowest_plasmon_eV": 9.16, "interband_onset_eV": null, "reflectance_percent": {"450 nm": 68, "550 nm": 75, "633 nm": 73, "650 nm": 73}, "permittivity_at_633_nm": {"ε1": -18, "ε2": 25}, "dip_in_reflectance": {"wavelength_nm": 400, "reflectance_percent": 50}, "interband_ε2": {"0.5 eV": 103, "0.75 eV": 13, "1 eV": 6.1, "1.25 eV": 25, "1.5 eV": 38, "2 eV": 23, "3 eV": 6.5, "5 eV": 2.3}, "plasmonic_quality_−ε1/ε2_at_633_nm": 0.73, "colour_CIELAB": {"L*": 89, "a*": -3, "b*": 6, "C*": 7}, "sunlight_absorbed_by_an_opaque_piece_percent": 31, "daylight_through_a_10_nm_film_percent": 22, "absorption_of_a_small_sphere_in_water_um2_per_um3": {"400 to 700 nm": 20, "700 to 1350 nm": 4.8}, "mean_interband_ε2_from_800_to_2500_nm": 26}, "ground_state": {"method": "r²SCAN", "program": "dft", "energy_above_hull_meV_per_atom": 2, "magnetic_order": "none"}, "notes_on_the_results": {"notes": ["The mean ε₁ first rises through zero at 1.08 eV, but with an ε₂ of 13 that is too damped to count as a plasmon. The lowest zero that is sharp, or has little loss, is the plasmon at 9.16 eV.", "Up to 8 eV, the mean ε₂ of the transitions between bands has local peaks of 120 at 0.4 eV, 47 at 1.6 eV, 9.3 at 3.3 eV and 3.5 at 6.0 eV. It is already over 1 at 0.3 eV, the lowest energy that is looked at, so no onset is given. A clear window, in which it stays under 1 just above the plasmon, is looked for only where the plasmon lies under 5 eV.", "Between 0.5 and 5 eV, a small sphere of it in water absorbs with its most prominent peak at 4.44 eV, where its cross-section for each volume is 164 μm² per μm³ and ε is −2.7 + 2.6i. The sphere's plasmon needs ε₁ near −3.5 and a small ε₂."]}, "run_times": {"this_property": ["r²SCAN single point with independent-particle optics (6 atoms, 8×8×8 k-mesh, 41 empty bands, k·p interpolation between the k-points): 3.3 min on 4 vCPUs (AMD EPYC)."]}}